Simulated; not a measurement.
{"formula": "Ba2YCr3O8", "space_group": "P4/mmm", "property": "band gap", "method": {"name": "HSE06, without phonons or spin–orbit coupling", "program": "dft", "known_error": "In our tests HSE06 left no gap in two magnets that are measured to have one of about 1 eV or more."}, "notes": ["The calculation keeps the crystal's symmetry, so it could miss a gap that needs orbitals or charges to order, or atoms to pair.", "The remaining notes are on the crystal's structure and ground state.", "r²SCAN+U can choose the wrong magnetic order, or give one to a crystal that really has none."], "caution": "The crystal's structure or ground state is in some doubt; see the notes after the results.", "values": {"band_gap_eV": 0.0, "sizes_of_the_largest_moments_within_atomic_spheres_μB": {"Cr": 2.35}}, "structure": {"cell": {"a": 3.92, "c": 11.508}, "sites": [["Ba", "2g", 0, 0, 0.3356], ["Y", "1a", 0, 0, 0], ["Cr", "1d", 0.5, 0.5, 0.5], ["Cr", "2h", 0.5, 0.5, 0.1588], ["O", "2e", 0, 0.5, 0.5], ["O", "2h", 0.5, 0.5, 0.3209], ["O", "4i", 0, 0.5, 0.1219]], "relaxed_in": "r²SCAN+U (U = 1 eV on Cr)", "starting_structure": "a calculated one from the Materials Project"}, "ground_state": {"method": "r²SCAN+U", "program": "dft", "energy_above_hull_meV_per_atom": 80, "band_gap_eV": 0.0, "magnetic_order": "ferrimagnetic"}, "notes_on_the_results": {"notes": ["It isn't counted as a half-metal in HSE06: the minority spin has a gap of 0.45 eV, but the Fermi level lies at or beyond its lower edge.", "The remaining notes are on the crystal's structure and ground state.", "The crystal comes out as a metal with its U, which suits insulators: a U favours moments, and an order of charges or orbitals that would open a gap can be missed."]}, "run_times": {"this_property": ["HSE06 single point with band energies, 2 runs (14 atoms, 147 k-points, bands at 4 k-points, spin-polarised): 58 to 74 s each on 16 vCPUs (AMD EPYC).", "PBEsol+U single point, 6 runs (14 atoms, 16 k-points, spin-polarised): 6 to 12 s each on 4 vCPUs (Intel Xeon), summing to 57 s.", "PBEsol+U search for the lowest filling of the orbitals (14 atoms, 16 k-points, spin-polarised, light settings): 27 s on 4 vCPUs (Intel Xeon).", "Together these used 41 vCPU-minutes."]}}